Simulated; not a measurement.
{"formula": "CsTcHBr6", "space_group": "P-1", "property": "altermagnetism and spin splitting", "method": {"name": "r²SCAN+rVV10", "program": "dft", "known_error": "Its classing of a given order agreed with a second analysis for all 137 antiferromagnets in our tests, so it is as sure as the calculated order and structure."}, "notes": ["The remaining notes are on the crystal's structure and ground state.", "Without a U, the gap in r²SCAN+rVV10 of a compound with moments on an open d shell can be several times too narrow.", "r²SCAN+rVV10 can choose the wrong magnetic order, or give one to a crystal that really has none."], "structure": {"cell": {"a": 6.43, "b": 6.419, "c": 6.687, "alpha": 77.95, "beta": 77.98, "gamma": 94.67}, "sites": [["Cs", "1a", 0, 0, 0], ["Tc", "1h", 0.5, 0.5, 0.5], ["H", "1g", 0, 0.5, 0.5], ["Br", "2i", 0.159, 0.3121, 0.4377], ["Br", "2i", 0.2862, 0.5648, 0.8325], ["Br", "2i", 0.4293, 0.8491, 0.2972]], "relaxed_in": "r²SCAN+rVV10", "starting_structure": "a calculated one from the Alexandria database"}, "values": {"is_altermagnet": false, "largest_spin_moment_within_a_sphere_μB": 2.1}, "ground_state": {"method": "r²SCAN+rVV10", "program": "dft", "energy_above_hull_meV_per_atom": 35, "magnetic_order": "antiferromagnetic"}, "notes_on_the_results": {"notes": ["In the calculated order, spins are opposed in all of the Tc–Tc pairs at 6.42 Å and in all at 6.69 Å. The real crystal's pattern can be another.", "It isn't an altermagnet, since a translation takes one spin's atoms to the other's, which makes the two spins' bands the same at every k-point. None of the orders that were searched is one."]}}